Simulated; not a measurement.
{"formula": "ZrNb2Ge", "space_group": "Cmcm", "property": "Bader charges", "method": {"name": "r²SCAN, with Bader's analysis of the density", "program": "our DFT code", "known_error": "In our tests on over 100 crystals, our DFT code's and VASP's mean charges of an element differed by 0.01 e in the median, and by about 0.3 e at most, in perchlorates, where our DFT code's match a calculation with all the electrons."}, "notes": ["A Bader charge is not an oxidation state: in a salt it's usually smaller, and in an alloy it also counts how the atoms share the space.", "Our own script averages the atoms' charges, and gives any maximum of the density on a bond between two like atoms of a non-metal or metalloid to those atoms.", "Electrons between the atoms, as in an electride, count as an atom's unless the density has a maximum there."], "structure": {"cell": {"a": 3.661, "b": 19.991, "c": 4.054}, "sites": [["Zr", "4c", 0, 0.1958, 0.25], ["Nb", "4c", 0, 0.5649, 0.25], ["Nb", "4c", 0, 0.9409, 0.25], ["Ge", "4c", 0, 0.3373, 0.25]], "relaxed_in": "r²SCAN", "starting_structure": "a calculated one from the Alexandria database"}, "values": {"mean_charges_e": {"Zr": 1.35, "Nb": 0.19, "Ge": -1.72}, "mean_basin_volumes_Å3": {"Zr": 16.0, "Nb": 17.5, "Ge": 23.1}}, "ground_state": {"method": "r²SCAN", "program": "our DFT code", "energy_above_hull_meV_per_atom": 28, "magnetic_order": "none"}, "run_times": {"this_property": ["Our DFT code, r²SCAN single point with Bader charges (8 atoms, 640 k-points): 32 s on 4 vCPUs (AMD EPYC)."]}}